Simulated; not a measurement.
{"formula": "KFeIrO6", "space_group": "C2", "property": "refractive index and optical absorption", "method": {"name": "r²SCAN+U by independent particles, moved to HSE06's gap, without excitons, local fields, phonons or spin–orbit coupling", "program": "dft", "known_error": "We have no test on magnets, and in our tests on 54 other crystals with direct gaps over 1.2 eV, it missed the refractive index measured below the gap by 3% on average."}, "notes": ["Spin–orbit coupling, which is left out, may change the gap and this spectrum.", "The onsets share the error of HSE06's gap. In our tests on 44 magnetic insulators of 3d metals, HSE06 missed the measured gap, mostly an edge of absorption, by 0.7 eV on average, and was usually too wide.", "The remaining notes are on the crystal's structure and ground state.", "The magnetic orders were compared without spin–orbit coupling, which is strong on Ir, and can change which is lowest.", "r²SCAN+U can choose the wrong magnetic order, or give one to a crystal that really has none."], "caution": "Some of these results are doubtful; see the notes after them.", "structure": {"cell": {"a": 5.319, "b": 8.621, "c": 5.859, "beta": 92.79}, "sites": [["K", "2a", 0, 0, 0], ["Fe", "2b", 0, 0.6808, 0.5], ["Ir", "2b", 0, 0.3378, 0.5], ["O", "4c", 0.1061, 0.5177, 0.6805], ["O", "4c", 0.184, 0.2187, 0.6977], ["O", "4c", 0.1958, 0.8222, 0.6684]], "relaxed_in": "r²SCAN+U (U = 2.5 eV on Fe)", "starting_structure": "a calculated one from the Alexandria database"}, "values": {"refractive_index_at_long_wavelengths": 2.56, "electronic_permittivity": 6.55, "refractive_index_at_589_nm": 2.84, "refractive_index_at_589_nm_by_polarisation": {"at 10° from a": 2.34, "nearly perpendicular to the ab plane": 2.48, "along b": 3.74}, "birefringence_at_long_wavelengths": 0.617, "birefringence_at_589_nm": 1.407, "abbe_number": null, "onset_of_direct_absorption_at_1_per_μm_eV": 1.77, "onset_above_band_gap_eV": 0.03, "onset_of_direct_absorption_at_10_per_μm_eV": 1.77, "direct_absorption_at_589_nm_per_μm": 19, "efficiency_of_an_ideal_solar_cell_0.5_μm_thick_by_direct_absorption_percent": 27.3}, "ground_state": {"method": "r²SCAN+U", "program": "dft", "energy_above_hull_meV_per_atom": 107, "magnetic_order": "antiferromagnetic", "kind_of_order_is_decided_in_this_method": false}, "notes_on_the_results": {"notes": ["Every transition is moved up by 1.04 eV, which makes the least direct gap 1.77 eV, as in HSE06. The band gap in HSE06 is 1.74 eV, and without phonons nothing is absorbed between the two.", "The transition across r²SCAN+U's least direct gap is weak: its Kane energy 2|p|²/m is 0.20 eV, as a mean over polarisations. No transition at that point up to 3.0 eV higher has a mean Kane energy of 1 eV. But absorption is strong just above that gap, so the transition across the least direct gap doesn't describe the edge.", "Some polarisation reaches 1 per μm at 1.77 eV, and at 1.85 eV all of them do, a spread of 0.08 eV. The first polarisation lies perpendicular to the bc plane and the last at 3° from c, 89° apart.", "Up to 9 eV, the mean ε₂, smoothed by 0.1 eV, has 6 peaks, of which the lowest in energy and the most prominent are 5.2 at 2.1 eV, 7.7 at 3.0 eV, 7.6 at 3.5 eV and 5.5 at 7.6 eV.", "Light of 589 nm lies above the direct gap, so the index there is the real part of a complex one, which we haven't tested and which can change fast with the wavelength. The mean index doesn't rise from 656 nm to 486, where it is 3.20 and 3.01, so it has no Abbe number.", "Sunlight (AM1.5G) offers 21.3 mA/cm² above the band gap of 1.74 eV, of which a film 500 nm thick on a mirror, with no reflection at its front, absorbs 20.5. With only the radiative loss of a perfect absorber with that gap, a film's efficiency would be 27.3%. That is as uncertain as the absorption near the edge.", "The shift exceeds the gap that it corrects, so the strength of the absorption near the edge is uncertain. Where that absorption is strong, the index is uncertain too, even at long wavelengths. In a magnet one shift for all transitions is crude, and those within an ion's own shell, which colour many such crystals, are missing. If p, d or f levels of Ir form a band edge, spin–orbit coupling mixes them, which can brighten a weak or forbidden transition, though not one that parity forbids, and can shrink the spread between polarisations.", "HSE06 can hold up moments and open a false gap in a compound of a 4d or 5d metal that is really a metal, as many ruthenates and molybdates are.", "The remaining notes are on the crystal's structure and ground state.", "The crystal's relaxation began in space group P312 with 9 atoms in the primitive cell, and didn't keep that symmetry.", "The magnetic order is undecided, since the lowest states are too close to rank with confidence.", "The crystal has moments on Ir, which has no U, and in our tests on such compounds the gap in r²SCAN+U was typically a third of HSE06's."]}, "run_times": {"this_property": ["HSE06 single point with band energies (18 atoms, 30 k-points, bands at 9 k-points, spin-polarised): 82 s on 16 vCPUs (Intel Xeon).", "r²SCAN+U single point with independent-particle optics (18 atoms, 144 k-points, 72-point k-mesh for the optics, 155 bands, k·p interpolation between the k-points, spin-polarised): 1.9 min on 16 vCPUs (Intel Xeon).", "r²SCAN+U single point with independent-particle optics (18 atoms, 144 k-points, 1 k-point for the optics, 44 empty bands, spin-polarised): 91 s on 16 vCPUs (Intel Xeon).", "Together these used 77 vCPU-minutes."]}}